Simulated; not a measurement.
{"material": "Hf4Al3", "space_group": "P6/mmm (191)", "method": "Plane-wave PAW DFT in our DFT code, on a perfect, fully ordered crystal, which may really be disordered, or stable only at another pressure or temperature. The main method, r²SCAN, relaxed it at 0 K within its space group, and searched its primitive cell for a lower electronic or magnetic state. Its Fermi surface is in r²SCAN, PBEsol, LAK (the meta-GGA of Lebeda, Aschebrock and Kümmel), HSE06 and r²SCAN with spin–orbit coupling, all from that structure and any moments, with no further search. Spin–orbit coupling is left out unless it's named. The interpolated bands were cut into sheets at a row of energies, for a thermal mean at 295 K, and Chambers's formula was summed over the electrons' semiclassical orbits on them, without magnetic breakdown. Except in any section on phonons, the scattering isn't calculated. Every state is assumed to have either the same mean free path λ or the same relaxation time, whose size then cancels from the weak-field Hall coefficient.", "definitions": "The Hall tensor R is that of E = (R B) × J, and is negative for electrons. Its mean is a third of its trace. The Hall density is 1/|eR|, from that mean, and counts the carriers only for a single round pocket. ρλ is the resistivity times an equal path, and its mean is that of the mean conductivity. The Hall mobility is the size of the mean R over the mean resistivity, so in an anisotropic metal it mixes directions. It's left out where the anisotropy is extreme, or puts it above the mobility for every choice of axes. The ballistic conductance is per area of the named plane. x lies along a, y in the plane of a and b, and z at right angles to both.", "tests": "Our tests, as shares of a Hall tensor's largest component (or of 0.5e-10 m³/C, if that is more), for assumed scattering: in the main method, finer meshes and sheets moved about 4,000 metals' tensors at 0 K by a median 0.3%, about one in 100 by over 10%, and the worst by 56%. Our own sum over the triangles stands in for the orbits where the usual sheets failed, where ρλ differs over tenfold between directions, or where the tensors at 0 and 295 K lie very far apart. In PBEsol, VASP with BoltzTraP2 repeated 131 cells of up to 8 atoms within a median 2.5% for equal paths and 5% for equal times, though a tenth were over about 20% off, and the worst 73%. The finer settings moved the mean transverse magnetoresistance at 100 T nm by a median 0.3% of itself and up to 20%, where it's over 0.001%. HSE06's k-mesh is twice as coarse as the others', and neither it nor the phonons' meshes were tested.", "lab_check": "Our Hall coefficients missed their lab check, which was fixed beforehand for equal paths. In 15 nonmagnetic compounds at room temperature, two of them silicides and none an aluminide, the main method's differed from the measured ones by a median 59%, with one sign wrong, and 5 of 14 elements' signs were wrong too. For equal times the compounds' differed by 57%, with no sign wrong. With the phonons' own scattering they differed by 39%, with no sign wrong, in the 14 that gave a value. Most of the measurements are of films or were read off figures, and three doubtful ones were left out. Other studies of three of our worst misses, which we looked for only afterwards, differ from those used by up to tenfold and lie nearer to ours, so these figures may overstate our errors up to twofold.", "series": ["The Al–Hf system: Hall coefficients"], "doubts": ["Some of these results are doubtful; see the notes after them."], "with_the_phonons'_scattering": {"method": "The linearised Boltzmann equation was solved at 295 K, at each functional's own 0 K lattice and without spin–orbit coupling, with harmonic phonons and their couplings from density-functional perturbation theory. It leaves out thermal expansion, anharmonicity, defects and all other scattering. The mean free path is ρλ over the resistivity, averaged over three axes.", "by_method": {"r²SCAN": {"Hall_coefficient_1e-10_m3_C": {"field along a": 3.08, "field along c": -12.9, "mean": -2.24}, "resistivity_uohm_cm": {"along a": 31.8, "along c": 12.4, "mean": 20.9}, "mean_free_path_nm": 10.6, "Hall_mobility_cm2_V_s": 11.0, "cell_lengths_A": [5.338, 5.338, 5.398]}}, "the_resistivity's_lab_check": "This method missed its lab check. At room temperature the main method differed from the measured phonon-limited resistivities of 10 compounds by a factor of 1.6 on average (7 too low). Studies of one compound can differ by 70%. It differed from 16 less certain values, most of which include defects' resistance, by a factor of 1.9 on average (15 too low)."}, "Hall_coefficient_at_295_K_for_assumed_scattering_1e-10_m3_C": {"r²SCAN": {"equal_mean_free_paths": {"field along a": 3.59, "field along c": -6.36, "mean": 0.274}, "equal_relaxation_times": {"field along a": 3.36, "field along c": -6.71, "mean": 0.003}}, "PBEsol": {"equal_mean_free_paths": {"field along a": 3.21, "field along c": -0.535, "mean": 1.96}, "equal_relaxation_times": {"field along a": 2.62, "field along c": 1.82, "mean": 2.35}}, "LAK": {"equal_mean_free_paths": {"field along a": 6.07, "field along c": -28.8, "mean": -5.56}, "equal_relaxation_times": {"field along a": 5.34, "field along c": -22.2, "mean": -3.82}}, "HSE06": {"equal_mean_free_paths": {"field along a": 5.42, "field along c": -29.5, "mean": -6.22}, "equal_relaxation_times": {"field along a": 4.71, "field along c": -24.4, "mean": -5.01}}, "r²SCAN with spin–orbit coupling": {"equal_mean_free_paths": {"field along a": 4.13, "field along c": -8.61, "mean": -0.116}, "equal_relaxation_times": {"field along a": 4.12, "field along c": -7.89, "mean": 0.118}}}, "its_mean_for_equal_paths": {"sign": "The methods disagree on its sign.", "range_across_methods_1e-10_m3_C": 8.18, "as_percent_of_their_mean_size": 290.0, "equal_times_give_the_opposite_sign_in": ["r²SCAN with spin–orbit coupling"]}, "from_that_mean": {"LAK": {"sign": "as of electrons", "Hall_density_1e22_per_cm3": 1.12, "Hall_density_per_atom": 0.214, "Hall_mobility_for_each_nm_of_path_cm2_V_s": 2.36}, "HSE06": {"sign": "as of electrons", "Hall_density_1e22_per_cm3": 1.0, "Hall_density_per_atom": 0.191, "Hall_mobility_for_each_nm_of_path_cm2_V_s": 2.64}}, "by_band_in_r²SCAN_for_equal_paths": {"about": "The bands near the Fermi level, upwards in energy, but for those with next to no part. Two that a screw axis sticks together on a face of the zone count as one.", "bands": [{"percent_of_the_conductivity": 0.1, "part_of_the_mean_Hall_coefficient_1e-10_m3_C": 0.109}, {"percent_of_the_conductivity": 39.7, "part_of_the_mean_Hall_coefficient_1e-10_m3_C": 1.16}, {"percent_of_the_conductivity": 54.9, "part_of_the_mean_Hall_coefficient_1e-10_m3_C": 5.06}, {"percent_of_the_conductivity": 5.3, "part_of_the_mean_Hall_coefficient_1e-10_m3_C": -6.05}]}, "magnetoresistance": {"about": "The rise of the resistivity in a field, in % and to no finer than 0.001, for equal paths. It depends only on the field times the path. A mean is over fields and currents along x, y and z. These values have no lab check.", "transverse_mean": {"r²SCAN": {"100 T nm": 2.3, "1000 T nm": 50.0}, "PBEsol": {"100 T nm": 2.2, "1000 T nm": 59.0}, "LAK": {"100 T nm": 2.0, "1000 T nm": 41.0}, "HSE06": {"100 T nm": 2.0, "1000 T nm": 43.0}, "r²SCAN with spin–orbit coupling": {"100 T nm": 2.2, "1000 T nm": 49.0}}, "longitudinal_mean": {"r²SCAN": {"100 T nm": 0.61, "1000 T nm": 19.0}, "PBEsol": {"100 T nm": 0.64, "1000 T nm": 17.0}, "LAK": {"100 T nm": 0.72, "1000 T nm": 21.0}, "HSE06": {"100 T nm": 0.69, "1000 T nm": 21.0}, "r²SCAN with spin–orbit coupling": {"100 T nm": 0.59, "1000 T nm": 19.0}}, "in_r²SCAN_at_100_T_nm": {"field along x": {"current along x": 0.88, "current along y": 2.0, "current along z": 0.27}, "field along y": {"current along x": 2.0, "current along y": 0.89, "current along z": 0.27}, "field along z": {"current along x": 4.6, "current along y": 4.6, "current along z": 0.066}}}, "Fermi_surface": {"r²SCAN": {"rho_lambda_1e-16_ohm_m2": {"along a": 34.6, "along c": 12.6, "mean": 21.9}, "mean_speed_1e5_m_s": 5.5, "ballistic_conductance_1e15_S_m2": {"(0001)": 0.46, "(10-10)": 0.23, "(11-20)": 0.235, "(10-11)": 0.381}}, "PBEsol": {"rho_lambda_1e-16_ohm_m2": {"along a": 29.0, "along c": 12.6, "mean": 20.3}, "mean_speed_1e5_m_s": 5.15, "ballistic_conductance_1e15_S_m2": {"(0001)": 0.466, "(10-10)": 0.265, "(11-20)": 0.27, "(10-11)": 0.407}}, "LAK": {"rho_lambda_1e-16_ohm_m2": {"along a": 41.9, "along c": 12.6, "mean": 23.6}, "mean_speed_1e5_m_s": 5.64, "ballistic_conductance_1e15_S_m2": {"(0001)": 0.455, "(10-10)": 0.203, "(11-20)": 0.208, "(10-11)": 0.357}}, "HSE06": {"rho_lambda_1e-16_ohm_m2": {"along a": 43.8, "along c": 12.2, "mean": 23.6}, "mean_speed_1e5_m_s": 6.47, "ballistic_conductance_1e15_S_m2": {"(0001)": 0.467, "(10-10)": 0.196, "(11-20)": 0.2, "(10-11)": 0.359}}, "r²SCAN with spin–orbit coupling": {"rho_lambda_1e-16_ohm_m2": {"along a": 37.1, "along c": 12.6, "mean": 22.5}, "mean_speed_1e5_m_s": 5.39, "ballistic_conductance_1e15_S_m2": {"(0001)": 0.46, "(10-10)": 0.219, "(11-20)": 0.223, "(10-11)": 0.372}}}, "at_0_K": {"Hall_coefficient_1e-10_m3_C": {"r²SCAN": {"equal_mean_free_paths": {"field along a": 3.5, "field along c": -5.51, "mean": 0.501}, "equal_relaxation_times": {"field along a": 3.35, "field along c": -5.61, "mean": 0.363}}}, "largest_change_of_a_component_with_finer_meshes_and_sheets_in_r²SCAN": {"equal_mean_free_paths": {"1e-10_m3_C": 0.1, "percent_of_the_largest_component": 1.8}, "equal_relaxation_times": {"1e-10_m3_C": 0.12, "percent_of_the_largest_component": 2.1}}}, "copper_calculated_likewise": {"Hall_coefficient_at_295_K_1e-10_m3_C": {"with_the_phonons'_scattering": {"r²SCAN": -0.399, "PBEsol": -0.389, "RPBE": -0.477}, "equal_mean_free_paths": {"r²SCAN": -0.357, "PBEsol": -0.358, "LAK": -0.35, "HSE06": -0.375}, "equal_relaxation_times": {"r²SCAN": -0.452, "PBEsol": -0.453, "LAK": -0.444, "HSE06": -0.472}}, "transverse_magnetoresistance_at_100_T_nm_percent": {"r²SCAN": 0.027, "PBEsol": 0.027, "LAK": 0.027, "HSE06": 0.028}}, "structure_in_r²SCAN": {"conventional_cell": {"lengths_A": [5.3382, 5.3382, 5.3976], "angles_deg": [90.0, 90.0, 120.0]}, "primitive_vectors_A": [[5.3382, 0.0, 0.0], [-2.6691, 4.623, 0.0], [0.0, 0.0, 5.3976]], "fractional_sites": [["Hf", 0.3333, 0.6667, 0.0], ["Hf", 0.6667, 0.3333, 0.0], ["Hf", 0.0, 0.0, 0.2404], ["Hf", 0.0, 0.0, 0.7596], ["Al", 0.5, 0.0, 0.5], ["Al", 0.0, 0.5, 0.5], ["Al", 0.5, 0.5, 0.5]]}, "notes_on_the_results": {"doubts": ["In HSE06 the program warned of a possible lower state, with a gap or unpaired spins, though true metals can get that warning too. None was searched for.", "The mean Hall coefficient's sign depends on the scattering: r²SCAN's for equal paths is the opposite of that for the phonons' own scattering in r²SCAN, and so may be wrong.", "In r²SCAN its bands' parts of the mean Hall coefficient for equal paths nearly cancel, so unequal scattering could change even its sign.", "In r²SCAN its ρλ differs 2.7-fold between directions, so a polycrystal's Hall coefficient can lie far from this mean."]}, "run_times": ["r²SCAN relaxation of the crystal, with a search for lower electronic states, in our DFT code (7 atoms): 148 s on 32 vCPUs (Intel Xeon).", "r²SCAN Fermi sheets at 295 K, with their orbits in a magnetic field, in our DFT code (7 atoms): 566 s on 16 vCPUs (AMD EPYC 9755).", "r²SCAN Fermi sheets at 0 K, with their orbits in a magnetic field, in our DFT code, 2 runs (7 atoms): 21 to 47 s each on 16 vCPUs (AMD EPYC 9755).", "PBEsol Fermi sheets at 295 K, with their orbits in a magnetic field, in our DFT code (7 atoms): 113 s on 16 vCPUs (AMD EPYC).", "LAK Fermi sheets at 295 K, with their orbits in a magnetic field, in our DFT code (7 atoms): 195 s on 16 vCPUs (Intel Xeon).", "HSE06 Fermi sheets at 295 K, with their orbits in a magnetic field, in our DFT code (7 atoms): 111 s on 16 vCPUs (AMD EPYC).", "r²SCAN with spin–orbit coupling Fermi sheets at 295 K, with their orbits in a magnetic field, in our DFT code (7 atoms): 243 s on 16 vCPUs (Intel Xeon).", "r²SCAN phonons and their Hall coefficient, in our DFT code (7 atoms): 2,848 s on 32 vCPUs (Intel Xeon)."]}